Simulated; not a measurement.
{"formula": "RbAgSnCl6", "space_group": "P-31c", "property": "relaxed structure and formation energy", "method": {"name": "r²SCAN+rVV10", "program": "dft"}, "notes": ["A learned potential took the relaxation's first steps, and DFT finished it. No distortion of lower symmetry was looked for, except any that an order of spins or orbitals brings, so the crystal may be unstable against one.", "The values with spin–orbit coupling rest on a further run, with no atom moved. All the others leave it out.", "The hull is built from a list of measured and predicted phases of these elements, in the same method. Most of those were relaxed by a learned potential and then loosely by DFT, which in a few left the potential's cell as it was.", "In our tests the cohesive energies of 22 transition metals missed by 0.4 eV per atom on average, and a compound carries its elements' errors in proportion.", "The formation energy is relative to bcc Rb, fcc Ag, grey Sn and Cl₂ molecules.", "Our list of phases has no other structure of this formula, so none was compared.", "r²SCAN+rVV10 puts Cu's and Ag's filled d levels too high, so such a compound's gap is typically 1 to 2 eV too narrow, and can close."], "values": {"formation_energy_eV_per_atom": -1.359, "energy_above_hull_meV_per_atom": 50, "cohesive_energy_eV_per_atom": 3.06, "band_gap_eV": 2.24, "gap_is_direct": true, "least_direct_gap_eV": 2.24, "density_g_per_cm3": 3.15, "volume_Å3_per_atom": 30.73, "magnetic_order": "none", "formation_energy_with_spin_orbit_eV_per_atom": -1.355, "band_gap_with_spin_orbit_eV": 2.2, "least_direct_gap_with_spin_orbit_eV": 2.2, "dimensions_of_bonding": 3, "is_polar": false, "nearest_neighbours_Å": {"Sn–Cl": 2.45, "Ag–Cl": 2.73, "Rb–Cl": 3.22}, "neighbours": {"Rb": "6 Cl at 3.22 Å [RbCl₆ octahedron, angles 85 to 95°]", "Ag": "6 Cl at 2.73 Å [AgCl₆ octahedron, angles 76 to 95°]", "Sn": "6 Cl at 2.45 Å [SnCl₆ octahedron, angles 87 to 94°]", "Cl": "1 Sn at 2.45 Å, 1 Ag at 2.73 Å (Sn–Cl–Ag 98°) and 1 Rb at 3.22 Å"}, "shortest_distances_of_other_pairs_Å": {"Ag–Sn": 3.93}, "lowest_mixture_of_other_formulas": [{"formula": "Ag2SnCl6", "space_group": "Pnnm", "share_of_atoms": 0.5, "formation_energy_eV_per_atom": -0.984, "structure_is_from": "OQMD"}, {"formula": "Rb2SnCl6", "space_group": "Fm-3m", "share_of_atoms": 0.5, "formation_energy_eV_per_atom": -1.834, "structure_is_from": "the Materials Project"}], "energy_above_that_mixture_meV_per_atom": 50}, "structure": {"cell": {"a": 6.805, "c": 13.794}, "sites": [["Rb", "2b", 0, 0, 0], ["Ag", "2c", "1/3", "2/3", 0.25], ["Sn", "2d", "2/3", "1/3", 0.25], ["Cl", "12i", 0.0312, 0.3837, 0.6464]], "relaxed_in": "r²SCAN+rVV10", "before_relaxation": {"source": "a calculated one from the Alexandria database", "space_group": "P-31c", "cell": {"a": 6.97, "c": 14.144}, "sites": [["Rb", "2b", 0, 0, 0], ["Ag", "2c", "1/3", "2/3", 0.25], ["Sn", "2d", "2/3", "1/3", 0.25], ["Cl", "12i", 0.0332, 0.3881, 0.6481]]}}, "notes_on_the_results": {"notes": ["Through its 6 Cl, Ag shares edges with 3 Sn. Through its 6 Cl, Sn shares edges with 3 Ag. That count leaves out Rb.", "No moments survive from a start with parallel spins.", "The band gap is direct, at Γ."], "on_the_method": {"known_error": "On compounds with a large volume per atom in our tests, it missed measured formation enthalpies by 0.06 eV per atom and volumes by 1.7% on average. Its competing phases and elements may have used any of our builds. Put on one zero, their energies agreed within 0.13 meV per atom in nine of ten, but about one magnetic run in fifty ended in another state."}}, "run_times": {"relaxation_and_ground_state": ["The learned potential PET-MAD, first guess at the structure, which DFT may not use (18 atoms): 10 s on 4 vCPUs (AMD EPYC).", "r²SCAN+rVV10 single point (18 atoms, 32 k-points, spin-polarised): 6 s on 16 vCPUs (AMD EPYC).", "r²SCAN+rVV10 single point, 2 runs (18 atoms): 17 s (12 k-points) and 21 s (75 k-points) on 4 vCPUs (Intel Xeon).", "r²SCAN+rVV10 relaxation (18 atoms, 32 k-points, 7 steps): 13 s on 16 vCPUs (Intel Xeon).", "r²SCAN+rVV10 single point with band energies, 2 runs (18 atoms, 32 k-points): 7 s (bands at 28 k-points) and 7 s (bands at 9 k-points) on 16 vCPUs.", "r²SCAN+rVV10+SOC single point with band energies (18 atoms, 12 k-points, bands at 8 k-points): 23 s on 16 vCPUs (Intel Xeon).", "Together these used 18 vCPU-minutes."]}}